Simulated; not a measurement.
{"formula": "MgTi2S4", "space_group": "Fd-3m", "property": "band gap", "method": {"name": "HSE06, without phonons or spin–orbit coupling", "program": "dft", "known_error": "In our tests on 44 magnetic insulators of 3d metals, HSE06 missed the measured gap, mostly an edge of absorption, by 0.7 eV on average, and was usually too wide."}, "notes": ["The least direct gap is taken within one spin.", "HSE06's band edges were sought on its k-mesh, at points where the ground state's bands lie at or near their edges, and where its own levels pointed to a narrower gap. So a place that symmetry doesn't fix is usually taken from those bands, and is only rough.", "HSE06 can hold up moments and open a false gap in a compound that is really a metal, as many with one d electron or a mixed valence are.", "Coordinates of k are in the reciprocal axes of the conventional cell.", "The remaining notes are on the crystal's structure and ground state.", "Without a U, r²SCAN can turn an insulating sulfide or selenide with moments into a metal, as r²SCAN did GaV₄S₈ in our tests, though most such metals had no gap in HSE06 either.", "r²SCAN can give a metal moments that are too large, or that the real one lacks, and can choose the wrong order."], "caution": "The crystal's structure or ground state is in some doubt; see the notes after the results.", "structure": {"origin_choice": 2, "cell": {"a": 10.351}, "sites": [["Mg", "8a", 0.125, 0.125, 0.125], ["Ti", "16d", 0.5, 0.5, 0.5], ["S", "32e", 0.2591, 0.2591, 0.2591]], "relaxed_in": "r²SCAN", "starting_structure": "a calculated one from the Materials Project"}, "values": {"band_gap_eV": 0.86, "gap_type": "indirect", "valence_top_at": "near k = (0.5, 0.5, 0)", "conduction_bottom_at": "Γ", "least_direct_gap_eV": 1.16, "least_direct_gap_at": "Γ", "sizes_of_the_largest_moments_within_atomic_spheres_μB": {"Ti": 0.82}}, "ground_state": {"method": "r²SCAN", "program": "dft", "energy_above_hull_meV_per_atom": 66, "band_gap_eV": 0.0, "magnetic_order": "ferromagnetic", "kind_of_order_is_decided_in_this_method": false}, "notes_on_the_results": {"notes": ["Both edges belong to the majority spin.", "The structure was relaxed as a metal's, since r²SCAN leaves it no gap.", "The remaining notes are on the crystal's structure and ground state.", "Another structure of this formula, one from Alexandria in space group C2/m, lies 31 meV per atom below the crystal.", "The magnetic order is undecided, since the lowest states are too close to rank with confidence.", "The Ti ions lie on a symmetry axis and, by a rough count from the net moment, may have their d level partly filled. Uniform strains that split it led to no clearly lower state, but no run started from a Jahn–Teller distortion that alternates from ion to ion. So r²SCAN could have missed a gap that needs such a distortion, or an order of the orbitals or charges."]}, "run_times": {"this_property": ["HSE06 single point with band energies, 2 runs (14 atoms, 4×4×4 k-mesh, bands at 2 k-points, spin-polarised): 28 to 31 s each on 16 vCPUs (AMD EPYC).", "HSE06 single point with band energies (14 atoms, 4×4×4 k-mesh, bands at 2 k-points, spin-polarised): 55 s on 32 vCPUs (Intel Xeon).", "PBEsol+U single point, 2 runs (14 atoms, 2×2×2 k-mesh, spin-polarised): 4 to 6 s each on 4 vCPUs.", "PBEsol+U search for the lowest filling of the orbitals (14 atoms, 2×2×2 k-mesh, spin-polarised, light settings): 42 s on 4 vCPUs (AMD EPYC).", "Together these used 49 vCPU-minutes."]}}